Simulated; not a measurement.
{"formula": "Eu3Fe5O12", "space_group": "Ia-3d", "property": "relaxed structure and ground state", "method": {"name": "PBEsol", "program": "dft", "in_general": "The crystal is relaxed with density functional theory in a plane-wave PAW code, using PBEsol, a GGA functional, with spin. DFT starts from a learned potential's guess (PET-MAD or PET-OMat) where that lies near the starting structure, and from the starting structure too where the guess goes far. A few collinear magnetic orders are tried wherever a moment survives, and the relaxation keeps the starting symmetry unless such an order lowers it. All this is at 0 K, for perfectly ordered crystals, without zero-point energy, spin–orbit coupling, a Hubbard U or long-range dispersion forces.", "caveats": ["PBEsol puts Eu's filled 4f levels too high, which narrows the gap of a compound of divalent Eu or closes it, and its volume can be 10% too small.", "The ground state's runs didn't search the filling of the open d or f shell, so a state of lower energy, perhaps with a gap, may have been missed."]}, "notes": ["PBEsol puts Eu's filled 4f levels too high, which narrows the gap of a compound of divalent Eu or closes it, and its volume can be 10% too small."], "caution": "Some of these results are doubtful; see the notes after them.", "values": {"volume_Å3_per_atom": 11.7, "density_g_per_cm3": 6.58, "formation_energy_eV_per_atom": -2.004, "band_gap_eV": 0.0, "magnetic_order": "ferrimagnetic", "net_spin_moment_μB_per_formula_unit": 13.0, "largest_atomic_spin_moment_μB": 6.13}, "structure": {"cell": {"a": 12.323}, "sites": [["Eu", "24c", 0.125, 0, 0.25], ["Fe", "16a", 0, 0, 0], ["Fe", "24d", 0.375, 0, 0.25], ["O", "96h", 0.0302, 0.0525, 0.6462]], "relaxed_in": "PBEsol", "starting_structure": "a measured one from the Crystallography Open Database", "before_relaxation": {"space_group": "Ia-3d", "cell": {"a": 12.497}, "sites": [["Eu", "24c", 0.125, 0, 0.25], ["Fe", "16a", 0, 0, 0], ["Fe", "24d", 0.375, 0, 0.25], ["O", "96h", 0.0278, 0.0555, 0.6485]]}}, "measured": ["Measured at an unlisted temperature: a = 12.497 Å (Izvestiya Akademii Nauk SSSR, Neorganicheskie Materialy 9, 809, 1973; COD 1525933). The relaxed volume is 4.1% smaller. In the measured cell, the relaxed fractional coordinates put every atom within 0.06 Å of its measured place."], "notes_on_the_results": {"notes": ["Relaxed Eu₃Fe₅O₁₂: space group Ia-3d, 80 atoms in the primitive cell, 11.70 Å³ per atom, 6.58 g/cm³", "Neighbours: Eu has 8 O (4 at 2.39 and 4 at 2.48 Å). Fe1 has 6 O at 1.95 Å [FeO₆ octahedron, angles 86 to 94°]. Fe2 has 4 O at 1.85 Å [FeO₄ tetrahedron, angles 102 to 114°]. O has 2 Fe at 1.85 and 1.95 Å (130° apart) and 2 Eu at 2.39 and 2.48 Å. The shortest Eu–Fe distance is 3.08 Å, Fe–Fe 3.44 Å and Eu–Eu 3.77 Å.", "Formation energy: −2.004 eV per atom, from bcc Eu (space group Im-3m, antiferromagnetic in PBEsol), hcp Fe (space group P6_3/mmc, antiferromagnetic in PBEsol, unlike the real metal; PBEsol puts this form 37 meV per atom lower than bcc Fe) and O₂ molecules.", "A moment of about 6 μB marks Eu as trivalent, or nearly so. The real trivalent ion has no moment in its ground state, since its orbital moment, which is left out here, cancels its spin. Functionals also tend to put its one empty majority-spin 4f level too low, which can make a gap far too narrow.", "Magnetism: ferrimagnetic, with a net moment of 13.00 μB per formula unit (μ₀M = 0.648 T). Fe spins are opposed in all of the Fe1–Fe2 pairs at 3.44 Å and in none of the Fe2–Fe2 pairs at 3.77 Å. The moments within atomic spheres, whose radii are about 0.4 of each atom's shortest bond and so grow with it, are Eu 6.13, Fe1 2.94, Fe2 −3.13, O −0.12 μB.", "This is the lowest state found from 94 collinear starts. On the structure relaxed from parallel spins, rougher runs with fewer k-points give the states these energies in meV per Eu or Fe atom, by the share of pairs that are opposed: this order (all of Fe1–Fe2 at 3.44 Å, none of Eu–Eu at 3.77 Å and none at 5.75 Å), −146; 3/4 of Fe1–Fe2 at 3.44 Å, none of Eu–Eu at 3.77 Å and none at 5.75 Å, −131; all of Fe1–Fe2 at 3.44 Å, 2/3 of Eu–Eu at 3.77 Å and 2/3 at 5.75 Å, −128; Eu opposed to Fe, −79; parallel, 0. With each relaxed and with the full k-points, this state lies 160 meV per Eu or Fe atom below parallel spins. The list leaves out further states, from −127 up.", "Band gap (PBEsol): none, or under 0.05 eV, as the valence and conduction bands touch or nearly do. The density of states at the Fermi level, averaged over about 0.1 eV, is 0.99 per eV per atom. Its spin polarisation is 98%, in favour of the majority spin. It is on the verge of being a half-metal, and isn't counted as one: the minority spin has a gap of 0.39 eV, with the Fermi level within 0.05 eV of its lower edge. But PBEsol puts europium's filled 4f states too high, which often closes a gap, and makes what is said of the two spins unreliable. The electrons here nearly fill whole bands, so the real crystal may well be a semiconductor."], "on_the_method": {"caveats": ["A moment of about 6 μB marks Eu as trivalent, or nearly so. The real trivalent ion has no moment in its ground state, since its orbital moment, which is left out here, cancels its spin. Functionals also tend to put its one empty majority-spin 4f level too low, which can make a gap far too narrow.", "The density of states at the Fermi level, averaged over about 0.1 eV, is 0.99 per eV per atom. Its spin polarisation is 98%, in favour of the majority spin. It is on the verge of being a half-metal, and isn't counted as one: the minority spin has a gap of 0.39 eV, with the Fermi level within 0.05 eV of its lower edge. But PBEsol puts europium's filled 4f states too high, which often closes a gap, and makes what is said of the two spins unreliable."]}}, "run_times": {"this_calculation": ["The learned potential PET-OMat, first guess at the structure, which DFT may not use (80 atoms): 8 s on 4 vCPUs (AMD EPYC).", "PBEsol single point, 106 runs (spin-polarised): from 14 s to 6.1 min (both of those: 80 atoms, 3×3×3 k-mesh, light settings) on 16 vCPUs, summing to 2.4 h.", "PBEsol relaxation, 8 runs (80 atoms, spin-polarised): from 62 s (4×4×4 k-mesh, 6 steps) to 19 min (4×4×4 k-mesh, 8 steps) on 16 vCPUs (AMD EPYC), summing to 45 min.", "PBEsol single point with band energies, 3 runs (80 atoms, 5×5×5 k-mesh, spin-polarised): from 50 s (bands at 2 k-points) to 2.6 min (bands at 19 k-points) on 16 vCPUs (AMD EPYC), summing to 4.8 min.", "Together these used 51 vCPU-hours."]}}